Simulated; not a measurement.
{"formula": "Na3MnIn3Cl8", "space_group": "R-3m", "property": "magnetic ground state among collinear orders", "method": {"name": "r²SCAN+U+rVV10 (U = 1.7 eV on Mn)", "program": "dft", "known_error": "On oxides and halides with a U in our tests, it told rightly whether a magnet has a net moment or is an antiferromagnet in 158 of 184, missed measured ordered moments by 0.3 μB on average, and gave an order to 10 of 11 that really have none. Its competing phases and elements may have used any of our builds. Put on one zero, their energies agreed within 0.13 meV per atom in nine of ten, but about one magnetic run in fifty ended in another state."}, "notes": ["The moments are spins alone, and a site's is that within a sphere whose radius is about 0.4 of its atom's shortest bond.", "In our tests on five chlorides and bromides, the gap in r²SCAN with a U was up to 1.5 eV too narrow.", "The nearest spins form triangles, whose three spins can't all be opposed. So a non-collinear order, which this search leaves out, may be lower."], "caution": "Some of these results are doubtful; see the notes after them.", "structure": {"cell": {"a": 7.92, "c": 22.274}, "sites": [["Na", "9d", 0.5, 0, 0.5], ["Mn", "3b", 0, 0, 0.5], ["In", "9e", 0.5, 0, 0], ["Cl", "6c", 0, 0, 0.2359], ["Cl", "18h", 0.154, 0.846, 0.5655]], "relaxed_in": "r²SCAN+U+rVV10 (U = 1.7 eV on Mn)", "starting_structure": "a calculated one from the Alexandria database"}, "values": {"magnetic_order": "antiferromagnetic", "kind_of_order_is_decided_in_this_method": false, "net_moment_μB_per_formula_unit": 0.0, "site_moments_μB": {"Mn": [4.52, -4.52]}, "list_of_orders": [{"order": "the ground state's order (spins opposed in 2/3 of the Mn–Mn pairs at 7.92 Å and 2/3 at 8.72 Å)", "energy_meV_per_magnetic_atom": -0.4}, {"order": "spins opposed in 2/3 of the Mn–Mn pairs at 7.92 Å and 1/3 at 8.72 Å", "energy_meV_per_magnetic_atom": -0.3}, {"order": "spins opposed in none of the Mn–Mn pairs at 7.92 Å and all at 8.72 Å", "energy_meV_per_magnetic_atom": -0.2}, {"order": "parallel spins", "energy_meV_per_magnetic_atom": 0}]}, "ground_state": {"method": "r²SCAN+U+rVV10", "program": "dft", "energy_above_hull_meV_per_atom": 51}, "notes_on_the_results": {"notes": ["By their coarse meshes of k-points, the list's energies can be several meV off.", "The magnetic order is undecided, since the lowest states are too close to rank with confidence. One of them has a net moment of 5.0 μB per formula unit, and the values are for another. Spins are opposed in 2/3 of the Mn–Mn pairs at 7.92 Å and in 2/3 at 8.72 Å. The spins form alternating (012) layers, 5.8 Å apart. With its spins parallel, the net moment is 5.00 μB per formula unit, which counts the spin outside the spheres too. The spins lie 7.9 Å or more apart and hardly couple, so they would be paramagnetic at all but the lowest temperatures.", "This is the lowest state found from four collinear starts. The list's distances and energies, per Mn, are from rougher runs with fewer k-points, on the structure relaxed from parallel spins. With the full k-points, and relaxed only where that promised a gain, this state lies 0.4 meV per Mn below parallel spins. Relaxing this order promised next to no gain, so its structure is the one to which the parallel start relaxed."]}}